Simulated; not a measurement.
{"property": "capture of carriers at a defect's level", "host": "zinc-blende GaP", "formula": "GaP", "space_group": "F-43m", "defect": "a vacancy of P", "symbol": "v_P", "level": "(+3/+2)", "series": ["Capture at the levels of v_P in zinc-blende GaP", "Capture at the (+3/+2) level of v_P in zinc-blende GaP, alone and with a neighbouring defect", "Capture at the (+3/+2) level of defects on a site of P in zinc-blende GaP", "Capture at the (+3/+2) level of a vacancy on an anion's site, in several hosts"], "method": "Every value is calculated by DFT, and not measured, in our plane-wave PAW DFT code. Each is under its method's name: the screened hybrid HSE06; DD-r²SCAN, which is r²SCAN with a share of 1/ε∞ = 0.107 of unscreened exact exchange; the middle-range hybrid HISS; or plain r²SCAN, whose gap is too narrow. The cell has 216 sites, on r²SCAN's lattice, with one mean-value k-point and smooth cutoffs centred on 300 eV (HSE06 and HISS) and 360 eV (DD-r²SCAN and r²SCAN). Each charge's start came from a search of many sites, shapes and spins in r²SCAN and HSE06, on an earlier build. HSE06 relaxed those starts. To find two states that a downhill path joins, one charge's structure is then given the other charge and relaxed. Each method relaxed both states at those spins, and followed each along the line through the minima, with closed shells kept unpolarised. Lower electronic states were searched for at both minima's structures, and not at the other points. The points take a looser SCF tolerance than the default, which moved a test's energy by under 0.2 meV. Where the carrier leaves its orbital on the defect, the difference of the two curves is extended as a straight line. Levels have Kumagai and Oba's correction (Phys. Rev. B 89, 195205), and count from that method's own band edges. The ions beyond the cell are added, as a second vibration that a point charge displaces, to the relaxation energies, Huang–Rhys factors, light, barriers and cross-sections. Cross-sections follow Alkauskas, Yan and Van de Walle (Phys. Rev. B 90, 075202), on each method's anharmonic curves. All take HSE06's electron–phonon coupling with the bands within 26 meV of the edge, uncorrected for the cell's charge, and a point charge's Sommerfeld factor at HSE06's harmonic mean mass. That analysis is by our own code. There is no spin–orbit coupling, dispersion term, vibrational entropy or narrowing of the gap by vibrations.", "lab_check": {"result": "This kind missed most of the marks that were set before it was compared with measurements. Only its levels passed. The figures are HSE06's, mostly for Si, Ge and GaN, and no gate oxide or silicon nitride was checked.", "levels": "Passed in HSE06 and DD-r²SCAN, and missed in the other two. 55 of 57 were found, and missed by 0.13 eV on average (10% of the gap), and by up to 0.67. DD-r²SCAN's missed by 0.13, HISS's by 0.18 and r²SCAN's by 0.28. Differences within a host missed by 0.14 eV, which is 90% of their mean size, though those over 0.2 eV had the right sign in 93% of pairs. The only three in oxides (Ga₂O₃ and ZnO) were all about 0.4 eV too shallow (34 to 71% of their depth). HSE06's gaps of GaN and AlN are 8% too narrow, and the other hybrids' 5 to 16% too wide. Oxides' gaps may be further off.", "relaxation_energies": "Missed. 20 were too large by 0.17 eV on average (53% of the measured mean), as an offset and not a factor, and the other hybrids' were larger still. In GaN about 0.07 eV of that comes from how the measured ones are defined. Changes within a host were good to 28%, and those over 0.1 eV had the right sign in 96% of pairs. Ten phonon energies were 37% too low, largely as they leave out the ions beyond the cell.", "light": "Missed. All 16 energies were too low, by 0.45 eV on average (17%; DD-r²SCAN's missed by 12% and HISS's by 11%) and by up to 1.3 in ZnO, though changes over 0.2 eV within a host all had the right sign. Ten widths in GaN were within 11% on average, but their order was unreliable.", "cross_sections": "Missed badly. 30 of 44 got a value. The 16 that release under three times their relaxation energy were off by a median factor of 10, and by up to 10⁵. The other 14 were off by a median factor of about 6,000, and by up to 10¹⁰ or more, nearly all too low, as were all 7 at attractive centres.", "barriers": "Missed. The cross-sections' own had a value for only 11, which missed by 0.02 eV on average, or as much as their size. Of the 16 classical barriers on the curves, 8 were under 0.1 eV, and the rest were 0.12 to 2.3 eV. So a high barrier or a small cross-section here doesn't show that the real capture is slow."}, "known_error": "A random sample, of 69 levels of 25 defects, was repeated in HSE06 in a cell about twice as large, at one k-point. In gaps over 2 eV the levels moved by 0.3% of the gap on average, the relaxation energies by 1.5% of their mean and the barriers by 5% of theirs. In narrower gaps those were 1.3%, 7% and 27%, the last mostly in a few cases. Cross-sections typically moved under twofold, but at worst by over 10⁵ (in Ge). By the later, fuller set of those repeats, about one in nine distances between the minima, and one in seven Huang–Rhys factors, moved by 10% or more. Searching 26 crossings in all coordinates changed their barriers by about 20% of their mean, and lowered 5 by over 0.1 eV. In a small cell, VASP's HSE06 repeated 172 sums of the two relaxation energies to 0.3% of their mean in the wider gaps, and to 0.5% in the narrower. In one more it ended in another electronic state, and was 55% higher. A barrier that rests on an extended curve is rough. Searching 61 defects again, with three times the random moves, found a lower state at 7 of their 183 stable charges (4%).", "definitions": "Q is the mass-weighted distance along the straight line from the higher charge's minimum (x = 0) to the lower's (x = 1). A charge's relaxation energy is its energy at the other's structure above its own minimum. Its phonon energy is from the cell's curvature along Q about that minimum, and its Huang–Rhys factor counts the phonons in its relaxation. A barrier on the curves is the least classical energy at which the two states meet, with the carrier at its band's edge. Tunnelling or a crossing off the line can make a real activation energy far lower, and a repulsive centre's field adds to it. Marcus's is (released − λ)²/4λ, for the mean relaxation energy λ, where the two are within twofold. A capture is inverted if it releases more than the final charge's relaxation energy. Light's energies are vertical ones, between the level and that band's edge. They're given where they lie in the gap and both charges keep the carrier on the defect, and don't show that it glows. A width is at half height, for a Gaussian. It takes one vibration along the line for all those in the cell, and so is narrower than they would give wherever soft and stiff ones both take part. A cross-section is for direct capture by many phonons alone, into one final structure, and is the coefficient over √(3kT/m), with the density-of-states mass. It leaves out capture through excited or hydrogen-like states, other vibrations, Auger capture and light, so a real one can be far larger. The carrier is taken to be in its band, though many oxides trap holes by themselves. A host's atom between the sites, with an empty site beside it, has sometimes just swung aside by about 1 Å, with its bonds whole. A small v is a vacancy.", "notes_with_values_in_HSE06_unless_they_name_another_method": ["Some of these results are doubtful; see the notes after them."], "band_gap_eV": {"HSE06": 2.26, "DD-r²SCAN": 2.35, "HISS": 2.54, "r²SCAN": 1.85}, "level_above_valence_band_eV": {"HSE06": 0.26, "DD-r²SCAN": 0.24, "HISS": 0.47, "r²SCAN": -0.06}, "distance_between_the_minima_u½Å": {"HSE06": 4.43, "DD-r²SCAN": 4.24, "HISS": 4.05, "r²SCAN": 4.28}, "longest_move_of_an_atom_Å": {"HSE06": 0.26, "DD-r²SCAN": 0.26, "HISS": 0.24, "r²SCAN": 0.26}, "part_of_each_relaxation_energy_from_ions_beyond_the_cell_eV": 0.02, "states": [{"charge": 3, "net_spin_μB": 0, "structure_in_HSE06": "A 4-fold site of P is empty.", "relaxation_energy_eV": {"HSE06": 0.47, "DD-r²SCAN": 0.44, "HISS": 0.46, "r²SCAN": 0.41}, "phonon_energy_meV": {"HSE06": 14, "DD-r²SCAN": 14, "HISS": 15, "r²SCAN": 14}, "Huang_Rhys_factor": {"HSE06": 32.0, "DD-r²SCAN": 30.0, "HISS": 29.0, "r²SCAN": 29.0}}, {"charge": 2, "net_spin_μB": 1, "structure_in_HSE06": "A 4-fold site of P is empty.", "relaxation_energy_eV": {"HSE06": 0.37, "DD-r²SCAN": 0.36, "HISS": 0.35, "r²SCAN": 0.34}, "phonon_energy_meV": {"HSE06": 13, "DD-r²SCAN": 13, "HISS": 14, "r²SCAN": 13}, "Huang_Rhys_factor": {"HSE06": 27.0, "DD-r²SCAN": 26.0, "HISS": 24.0, "r²SCAN": 26.0}}], "electron_capture": {"reaction": "v_P(+3) + e⁻ → v_P(+2)", "centre": "attractive", "energy_released_eV": {"HSE06": 2.0, "DD-r²SCAN": 2.11, "HISS": 2.07, "r²SCAN": 1.91}, "barrier_on_the_curves_eV": {"HSE06": "not found, as the level stops moving", "DD-r²SCAN": "not found, as the level stops moving", "HISS": "not found, as the level stops moving", "r²SCAN": "not found, as the level stops moving"}, "Marcus's_barrier_eV": {"HSE06": 1.49, "DD-r²SCAN": 1.83, "HISS": 1.71, "r²SCAN": 1.57}, "emitted_light_eV": {"HSE06": 1.63, "DD-r²SCAN": 1.76, "HISS": 1.71, "r²SCAN": 1.57}, "its_width_at_0_K_eV": {"HSE06": 0.15, "DD-r²SCAN": 0.15, "HISS": 0.15, "r²SCAN": 0.15}, "absorbed_light_that_frees_the_carrier_eV": {"HISS": 2.52}, "no_cross_section": "The curves give none."}, "hole_capture": {"reaction": "v_P(+2) + h⁺ → v_P(+3)", "centre": "repulsive", "energy_released_eV": {"HSE06": 0.26, "DD-r²SCAN": 0.24, "HISS": 0.47, "r²SCAN": -0.06}, "barrier_on_the_curves_eV": {"HSE06": 0.02, "DD-r²SCAN": 0.02, "HISS": 0.0}, "Marcus's_barrier_eV": {"HSE06": 0.01, "DD-r²SCAN": 0.02, "HISS": 0.0, "r²SCAN": 0.13}, "absorbed_light_that_frees_the_carrier_eV": {"HSE06": 0.63, "DD-r²SCAN": 0.6, "HISS": 0.83, "r²SCAN": 0.28}, "direct_multiphonon_cross_section_at_300_K_cm²": {"HSE06": 1.3e-20, "DD-r²SCAN": 1.3e-20, "HISS": 4.2e-20, "r²SCAN": 6e-23}, "its_range_among_the_hybrids_in_decades": 0.5, "in_HSE06": {"coupling_eV_per_u½Å": 0.0004, "coupling_taken_at": "v_P(+3)", "Sommerfeld_factor_at_300_K": 0.0026, "coefficient_at_300_K_cm³_per_s": 1.9e-13, "cross_section_cm²": {"150 K": 1.6e-21, "450 K": 3.1e-20}, "its_activation_energy_near_300_K_eV": 0.06}}, "agreement_between_methods": {"the_level_lies": {"in the gap's lower half": "HSE06, DD-r²SCAN and HISS", "outside the gap": "r²SCAN"}, "the_electron's_capture_is": {"inverted": "HSE06, DD-r²SCAN, HISS and r²SCAN"}, "the_hole's_capture_is": {"not inverted": "HSE06, DD-r²SCAN and r²SCAN", "inverted": "HISS"}, "range_of_λ_among_the_hybrids_as_percent_of_its_mean": 5}, "atoms_in_HSE06": {"orbital_that_takes_the_carrier": "By Löwdin's projections at x = 0.5 and one k-point, which can make like atoms differ, it has 18% on Ga1 (mostly p), 18% on Ga4 (mostly p), 18% on Ga2 (mostly p) and 15% on Ga3 (mostly p), and 4% on the half of the atoms that is furthest from the defect.", "bonds_and_near_distances_that_change_most_Å_from_+3_to_+2": ["Ga4–Ga1 4.723 → 4.293", "Ga1–Ga2 4.723 → 4.296", "Ga4–Ga2 4.723 → 4.296", "P1–Ga1 2.292 → 2.313", "Ga4–P3 2.292 → 2.313", "P2–Ga1 2.292 → 2.313", "P4–Ga4 2.292 → 2.313", "P5–Ga1 2.292 → 2.313", "Ga4–P6 2.292 → 2.313"], "shortest_distances_between_a_vacancy's_neighbours_Å": ["Ga–Ga 4.72 → 4.29 (3.86 in the perfect crystal)", "Ga–Ga 4.72 → 4.30 (3.86 in the perfect crystal)", "Ga–Ga 4.72 → 4.30 (3.86 in the perfect crystal)", "Ga–Ga 4.72 → 4.33 (3.86 in the perfect crystal)", "Ga–Ga 4.72 → 4.33 (3.86 in the perfect crystal)", "Ga–Ga 4.72 → 4.33 (3.86 in the perfect crystal)"], "columns": "atom | place at x = 0, in Å from the defect's middle | move to x = 1, in Å | moments at x = 0 and 1, in μB | Bader charges likewise", "nearest_atoms": ["Ga1 | -1.67 1.67 1.67 | 0.15 -0.15 -0.15 | 0.00 0.15 | 0.91 0.80", "Ga2 | 1.67 1.67 -1.67 | -0.15 -0.15 0.15 | 0.00 0.15 | 0.91 0.80", "Ga3 | 1.67 -1.67 1.67 | -0.13 0.13 -0.13 | 0.00 0.12 | 0.91 0.83", "Ga4 | -1.67 -1.67 -1.67 | 0.15 0.15 0.15 | 0.00 0.15 | 0.91 0.80", "P1 | 0.04 2.75 2.75 | -0.01 -0.02 -0.02 | 0.00 0.02 | -0.95 -0.95", "P2 | -2.75 -0.04 2.75 | 0.02 0.01 -0.02 | 0.00 0.02 | -0.95 -0.95", "P3 | 0.04 -2.75 -2.75 | -0.01 0.02 0.02 | 0.00 0.02 | -0.95 -0.95", "P4 | -2.75 -2.75 0.04 | 0.02 0.02 -0.01 | 0.00 0.02 | -0.95 -0.95", "P5 | -2.75 2.75 -0.04 | 0.02 -0.02 0.01 | 0.00 0.02 | -0.95 -0.95", "P6 | -2.75 0.04 -2.75 | 0.02 -0.01 0.02 | 0.00 0.02 | -0.95 -0.95"]}, "curves_in_HSE06": {"columns": "x | Q in u½Å | the cell's energy in eV above its own minimum, of v_P(+3) | of v_P(+2). Brackets mark a point that the curve leaves out, as one charge's electrons are changing their state there or before it, and a dash one that wasn't obtained.", "points": ["-2.37 | -10.51 | 2.598 | –", "-1.74 | -7.72 | 1.400 | (2.003)", "-1.14 | -5.05 | 0.600 | 1.276", "-0.55 | -2.45 | 0.141 | 0.747", "0.00 | 0.00 | 0.000 | 0.345", "0.25 | 1.11 | 0.028 | 0.202", "0.50 | 2.21 | 0.113 | 0.093", "0.75 | 3.32 | 0.253 | 0.024", "1.00 | 4.43 | 0.445 | 0.000", "1.61 | 7.13 | 1.095 | 0.149", "2.22 | 9.83 | (1.426) | (0.524)", "3.36 | 14.88 | – | (1.184)", "4.25 | 18.81 | – | (2.646)"]}, "host_crystal": {"primitive_cell_Å": ["2.7260 -2.7260 0.0000", "-2.7260 0.0000 -2.7260", "2.7260 2.7260 0.0000"], "supercell_matrix": [[-3, -6, -3], [-3, 0, 3], [-3, 0, -3]], "nearest_image_Å": 16.4, "means_over_directions_in_r²SCAN": {"optical_permittivity": 9.38, "static_permittivity": 11.4, "mean_longitudinal_optical_phonon_meV": 49}, "masses_of_one_band_and_valley_in_HSE06": {"electron": {"density_of_states": 0.38, "harmonic_mean": 0.3}, "hole": {"density_of_states": 0.66, "harmonic_mean": 0.23}}}, "notes_on_the_results": {"notes_with_values_in_HSE06_unless_they_name_another_method": ["v_P(+2) is never the lowest charge (a negative U), by at least 0.09 eV: +3 and +1 are equal at 0.17 eV from the valence band's edge.", "In HSE06, DD-r²SCAN, HISS and r²SCAN the level stops moving along the line before it reaches the conduction band. An excited state, which an extended curve may follow, or other motions could still take it there, so this doesn't show that electrons are captured slowly.", "In r²SCAN the level lies outside the gap, so one of the two charges would give up its carrier to a band.", "In this host bonds that should be equal can come out slightly unequal. "]}, "run_times": ["HSE06 relaxation and search for lower electronic states in our DFT code, 3 runs (215 atoms): 23 to 32 s each on one H100.", "HSE06 in our DFT code: both charges' relaxations, the points of both curves, and the searches for lower electronic states (215 atoms): 189 s on one H100.", "HSE06 relaxation of the perfect supercell, and band edges in the primitive cell, in our DFT code (216 atoms): 12 s on one H100.", "HSE06 electron–phonon couplings with the band edges in our DFT code (215 atoms): 237 s on one H100.", "DD-r²SCAN in our DFT code: both charges' relaxations, the points of both curves, and the searches for lower electronic states (215 atoms): 267 s on one H100.", "DD-r²SCAN relaxation of the perfect supercell, and band edges in the primitive cell, in our DFT code (216 atoms): 23 s on one H200.", "HISS in our DFT code: both charges' relaxations, the points of both curves, and the searches for lower electronic states (215 atoms): 321 s on one H100.", "HISS relaxation of the perfect supercell, and band edges in the primitive cell, in our DFT code (216 atoms): 26 s on one H100.", "r²SCAN in our DFT code: both charges' relaxations, the points of both curves, and the searches for lower electronic states (215 atoms): 2,712 s on 32 vCPUs (Intel Xeon).", "r²SCAN relaxation of the perfect supercell, and band edges in the primitive cell, in our DFT code (216 atoms): 112 s on 32 vCPUs (Intel Xeon)."]}